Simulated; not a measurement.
{"formula": "InAl2Sb3", "space_group": "Cc", "property": "point defect", "of": {"defect": "In on Al's site", "site": ["Al", "4a", 0.0003, 0.253, 0.5006]}, "method": {"name": "HSE06 supercell at one k-point, with the atoms held where r²SCAN+rVV10 left them after a search in PBEsol, and corrected for its size", "program": "VASP 6.6.1, with our DFT code for the band gap and the permittivities, and pydefect 0.10.1 for the correction", "known_error": "This sort of defect wasn't checked systematically, but donors' levels deeper than 0.1 eV were 0.3 eV from measured ones on average, and anion vacancies' 0.5 eV."}, "notes": ["Charges from +2 to −2 were calculated, in a supercell of 48 atoms whose images lie 11.7 Å apart. There, at one mean-value k-point, away from Γ, VASP relaxed 17 defect structures with PBEsol, and then, with r²SCAN+rVV10, the best at each charge that the defect held. A relaxation stops, often at its first step in the second functional, once it is predicted to gain under 4 meV more in the first or 8 meV in the second, and that gain is counted. One that runs out of steps may have up to 50 meV left. The size correction (after Kumagai and Oba) uses a static permittivity of 12.8 to 12.9 by axis. Of two sites it is on the one that is lowest at a charge of 0, by 0.01 eV in PBEsol. Its other charges were started only there, and on another site its levels may differ.", "An electron that might trap itself beside it wasn't sought. Only the nearest neighbours are listed, so longer bonds may be left out.", "The remaining notes are on the crystal's structure and ground state.", "The gap in r²SCAN+rVV10 is typically 20 to 30% too narrow, by our tests.", "With spin–orbit coupling a gap in r²SCAN+rVV10 is usually too narrow, so it needn't be nearer the real one than the gap without."], "values": {"host_band_gap_eV": 1.62, "stable_charges": [0], "transition_levels": []}, "structure": {"cell": {"a": 7.675, "b": 13.308, "c": 7.675, "beta": 109.31}, "sites": [["In", "4a", 0, 0.0856, 0], ["Al", "4a", 0.0003, 0.253, 0.5006], ["Al", "4a", 0.0006, 0.4171, 1.0001], ["Sb", "4a", 0.1111, 0.4177, 0.3686], ["Sb", "4a", 0.1311, 0.2583, 0.8701], ["Sb", "4a", 0.1344, 0.0909, 0.3869]], "relaxed_in": "r²SCAN+rVV10", "starting_structure": "a calculated one from the Alexandria database"}, "ground_state": {"method": "r²SCAN+rVV10", "program": "our DFT code", "energy_above_hull_meV_per_atom": 1, "magnetic_order": "none"}, "notes_on_the_results": {"notes": ["VASP then ran HSE06 on one of the defect's structures and on the perfect cell, with the atoms held. Those are the states that were stable in r²SCAN or might become so, and the hybrid hasn't tested any other charge. The valence-band top is the perfect cell's highest level, moved by r²SCAN's step from its k-point to the true top, and the gap of 1.6 eV is HSE06's by our DFT code. These values leave out spin–orbit coupling, which narrows the ground state's gap by 0.21 eV.", "The defect is neutral at every Fermi level, with no level found in the gap. No positive state was found to be stable in the gap. No negative state was found to be stable in the gap.", "Counting from the valence-band top, the study from r²SCAN+rVV10's energies, in the same gap, has no level in the gap.", "At a charge of 0, it has 4 Sb at 2.78 to 2.81 Å, where Al had 4 Sb at 2.67 Å."]}, "run_times": {"this_property": ["Our DFT code, r²SCAN single point, 2 runs (12 atoms): 11 s (3×3×3 k-mesh) and 29 s (5×5×5 k-mesh) on 4 vCPUs (AMD EPYC).", "Our DFT code, r²SCAN single point with band energies (12 atoms, 3×3×3 k-mesh, bands at 72 k-points): 20 s on 16 vCPUs (AMD EPYC).", "Our DFT code, r²SCAN single point with band energies, 3 runs (12 atoms): from 13 s (3×3×3 k-mesh, bands at 8 k-points) to 20 s (4×4×4 k-mesh, bands at 4 k-points) on 4 vCPUs (AMD EPYC), summing to 53 s.", "Our DFT code, HSE06 single point with band energies (12 atoms, 36 k-points, bands at 2 k-points): 2.5 min on 16 vCPUs (AMD EPYC).", "Our DFT code, r²SCAN DFPT Γ-point phonons, permittivity and Born charges with their ground state (12 atoms, 4×4×4 k-mesh, 6×6×6 k-mesh for the density and further k-points of its own for the field's response): 7.3 min on 16 vCPUs (AMD EPYC).", "pydefect, finite-size charge corrections, 14 runs: 2 to 3 s each on 4 vCPUs (AMD EPYC), summing to 29 s.", "Its runs, timed or not, include those on the perfect crystal, and the semilocal search for the defect's structures."]}}